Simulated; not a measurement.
{"formula": "ZnHf(SO4)3", "space_group": "R3c", "property": "surface energy and band edges", "of": {"face": "(1 0 -1 4)", "terminations": ["HfO2, with O at 0.27 Å beneath it as cut", "ZnO2, with O at 0.35 Å beneath it as cut"]}, "method": {"name": "r²SCAN on a slab", "program": "dft"}, "notes": ["The cut breaks 3.7 Hf–O (2.05 Å) and 3.7 Zn–O (2.05 Å) bonds per nm², for the two new faces together.", "The slab's two sides differ, so its energy and stress are their means, and any pair of numbers is in the order of the terminations.", "The slab is bare and stoichiometric. A learned potential (PET-OMat) chose its cut.", "The values leave out spin–orbit coupling.", "The remaining notes are on the crystal's structure and ground state.", "The gap in r²SCAN is typically 20 to 30% too narrow, by our tests."], "caution": "Some of these results are doubtful; see the notes after them.", "values": {"mean_surface_energy_J_per_m2": null, "ionisation_energy_eV": null, "electron_affinity_eV": null}, "structure": {"cell": {"a": 8.683, "c": 22.781}, "sites": [["Zn", "6a", 0, 0, 0.0016], ["Hf", "6a", 0, 0, 0.2086], ["S", "18b", 0.0095, 0.2933, 0.1023], ["O", "18b", 0.0334, 0.2084, 0.7596], ["O", "18b", 0.0443, 0.2155, 0.0513], ["O", "18b", 0.1573, 0.4615, 0.8216], ["O", "18b", 0.1545, 0.47, 0.1139]], "relaxed_in": "r²SCAN", "starting_structure": "a calculated one from the Materials Project", "slab": {"atoms": 170, "thickness_A": 22.7, "surface_cell": {"a": 8.68, "b": 12.58, "gamma": 90.0}}}, "ground_state": {"method": "r²SCAN", "program": "dft", "energy_above_hull_meV_per_atom": 0, "magnetic_order": "none"}, "notes_on_the_results": {"notes": ["As cut, the slab has an electric field inside, from a polar cut or from charge that passes between its sides, and it wasn't relaxed. Another termination of this face needn't have one. Such a field tilts a slab's levels, and makes its energy depend on its thickness. So its figures are unreliable, and none is given as a value."], "on_the_method": {"known_error": "None applies, since it gives no value."}}, "run_times": {"this_property": ["The learned potential PET-OMat, first guess at the structure, which DFT may not use (34 atoms): 17 s on 4 vCPUs (AMD EPYC).", "The learned potential PET-OMat, screening and relaxations of candidate slabs, 8 runs: from 12 s (at most 128 atoms) to 15 min (at most 200 atoms, 6 faces) on 16 vCPUs (AMD EPYC), summing to 56 min.", "r²SCAN single point, 17 runs: from 40 s (102 atoms, 2 k-points, cell with vacuum) to 22 min (204 atoms, 20 k-points, cell with vacuum) on 16 vCPUs, summing to 93 min.", "r²SCAN single point, 5 runs (34 atoms): from 55 s to 1.8 min (both of those: 36 k-points) on 4 vCPUs (Intel Xeon), summing to 6.6 min.", "r²SCAN single point (238 atoms, 21 k-points, cell with vacuum): 18 min on 32 vCPUs (Intel Xeon).", "r²SCAN relaxation in a fixed cell, 4 runs (cell with vacuum): from 2.5 min (170 atoms, 4 k-points, 8 steps) to 7.8 min (170 atoms, 2 k-points, 11 steps) on 16 vCPUs, summing to 18 min.", "r²SCAN single point with band energies, 2 runs (cell with vacuum): 6.7 min (170 atoms, 6 k-points, bands at 14 k-points) and 11 min (238 atoms, 3 k-points, bands at 10 k-points) on 16 vCPUs (Intel Xeon).", "r²SCAN single point with band energies (34 atoms, 16 k-points, bands at 1 k-point): 26 s on 4 vCPUs (Intel Xeon).", "HSE06 single point with band energies (34 atoms, 16 k-points, bands at 1 k-point): 58 s on 16 vCPUs (Intel Xeon).", "HSE06 single point (102 atoms, 2 k-points, cell with vacuum): 4.2 min on 16 vCPUs (Intel Xeon).", "Together these used 60 vCPU-hours.", "These runs were for 6 cuts of its faces together."]}}